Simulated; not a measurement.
{"formula": "LiCo(CO3)2", "space_group": "R-3", "property": "band gap", "method": {"name": "HSE06, without phonons or spin–orbit coupling, but for the values that name the coupling", "program": "our DFT code", "known_error": "In our tests on eight compounds of Cr, Fe, Co or Ni without moments, HSE06's gap was always wider than the measured one, by 0.5 to 2.3 eV, about as much as it lay above plain r²SCAN's."}, "notes": ["If this gap lies between the filled and the empty d levels of Co, HSE06 may overstate it, since in pyrite it sets such levels over 1 eV farther apart than GW does (Zhang and Jiang, 2021, Front. Chem. 9, 747972).", "HSE06's band edges were sought on its k-mesh, at points where the ground state's bands lie at or near their edges, and where its own levels pointed to a narrower gap. So a place that symmetry doesn't fix is usually taken from those bands, and is only rough.", "Coordinates of k are in the reciprocal axes of the conventional cell."], "structure": {"cell": {"a": 4.493, "c": 14.623}, "sites": [["Li", "3a", 0, 0, 0], ["Co", "3b", 0, 0, 0.5], ["C", "6c", 0, 0, 0.2412], ["O", "18f", 0.0184, 0.2942, 0.2429]], "relaxed_in": "r²SCAN+U (U = 2.3 eV on Co)", "starting_structure": "a calculated one from the Materials Project"}, "values": {"band_gap_eV": 4.24, "gap_type": "indirect", "valence_top_at": "near k = (0.6, −0.4, 0.7)", "conduction_bottom_at": "near k = (0.04, 0.37, 0.54)", "least_direct_gap_eV": 4.32, "least_direct_gap_at": "near k = (0.18, 0.38, 1.11)", "band_gap_with_spin_orbit_eV": 4.23}, "ground_state": {"method": "r²SCAN+U", "program": "our DFT code", "energy_above_hull_meV_per_atom": 4, "band_gap_eV": 2.93, "magnetic_order": "none"}, "repeats": [{"of": "a hybrid functional", "report": ["VASP repeated HSE06 on the ground state's structure, at the same band edges, and found a gap of 4.23 eV. It ran on a coarse k-mesh. Its gap is corrected by the change in our DFT code's from that mesh to a finer one, which is under 0.01 eV and is included in that figure."], "run_times": {"this_calculation": ["Our DFT code, HSE06 single point with band energies (10 atoms, 32 k-points, bands at 3 k-points): 14 s on 16 vCPUs (Intel Xeon)."]}}, {"of": "a study of the band edges with spin–orbit coupling", "report": ["VASP calculated the crystal again in r²SCAN with spin–orbit coupling, self-consistently and with no atom moved. VASP's levels were taken at the k-points of our DFT code's edges. The bands without the coupling are our DFT code's.", "Band gap with the coupling: 2.17 eV, indirect, from a point near k = (0.46, −0.12, 0.65) to a point near k = (0.06, 0.32, 0.45). At the valence edge's k-point the direct gap is only 81 meV wider. Here k is in the reciprocal axes of the conventional cell.", "Without the coupling, neither edge is a threefold level that lies clear of the other bands, so no split-off energy is given.", "The crystal has an inversion, which with time reversal keeps every level twofold, so no band's spins are split."]}], "notes_on_the_results": {"notes": ["The gap with spin–orbit coupling is HSE06's, less the 0.01 eV that the coupling takes from the gap in r²SCAN on this structure.", "The remaining notes are on the crystal's structure and ground state.", "The crystal's relaxation began in space group P-1 with 10 atoms in the primitive cell, and ended within 0.03 Å of the higher symmetry of space group R-3."]}, "run_times": {"this_property": ["Our DFT code, HSE06 single point with band energies (10 atoms, 100 k-points, bands at 17 k-points): 20 s on 16 vCPUs (Intel Xeon).", "Our DFT code, r²SCAN single point (10 atoms, 100 k-points): 7 s on 4 vCPUs (Intel Xeon).", "Our DFT code, r²SCAN single point (10 atoms, 567 k-points): 9 s on 16 vCPUs (Intel Xeon).", "Our DFT code, r²SCAN single point with band energies (10 atoms, 100 k-points, bands at 375 k-points): 9 s on 16 vCPUs (Intel Xeon).", "Our DFT code, r²SCAN single point with band energies, 2 runs (10 atoms, 100 k-points): 10 s (bands at 60 k-points) and 18 s (bands at 122 k-points) on 4 vCPUs (Intel Xeon).", "Our DFT code, r²SCAN+SOC single point with band energies (10 atoms, 100 k-points, with a search for the band edges over many further k-points): 7 s on 16 vCPUs (Intel Xeon).", "Together these used 14 vCPU-minutes.", "Of these, the runs added for a hybrid functional (methods run: HSE06) used 5.3 vCPU-minutes.", "Of these, the runs added for a study of the band edges with spin–orbit coupling (methods run: r²SCAN, r²SCAN+SOC) used 9.0 vCPU-minutes.", "A calculation may also rest on runs that weren't added for it."]}}